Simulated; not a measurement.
{"formula": "Rb2MnI5", "space_group": "I4mm", "property": "magnetic ground state among collinear orders", "method": {"name": "r²SCAN+U+rVV10 (U = 1.7 eV on Mn)", "program": "dft", "known_error": "On oxides and halides with a U in our tests, it told rightly whether a magnet has a net moment or is an antiferromagnet in 158 of 184, missed measured ordered moments by 0.3 μB on average, and gave an order to 10 of 11 that really have none. Its competing phases and elements may have used any of our builds. Put on one zero, their energies agreed within 0.13 meV per atom in nine of ten, but about one magnetic run in fifty ended in another state."}, "notes": ["The moments are spins alone, and a site's is that within a sphere whose radius is about 0.4 of its atom's shortest bond.", "A label such as I1 counts that element's sites, in the structure's order.", "The values with spin–orbit coupling rest on a further run, with no atom moved and the spins started along c. All the others leave it out.", "In our tests on five chlorides and bromides, the gap in r²SCAN with a U was up to 1.5 eV too narrow.", "With spin–orbit coupling a gap in r²SCAN+U+rVV10 is usually too narrow, so it needn't be nearer the real one than the gap without."], "caution": "Some of these results are doubtful; see the notes after them.", "values": {"magnetic_order": "ferromagnetic", "kind_of_order_is_decided_in_this_method": true, "net_moment_μB_per_formula_unit": 4.0, "magnetisation_T": 0.13, "site_moments_μB": {"Mn": 4.28, "I1": -0.09, "I2": -0.07}, "with_spin_orbit": {"sizes_of_spin_moments_μB": {"Mn": 4.28}, "net_spin_moment_μB_per_formula_unit": 4.05}, "without_it_on_the_same_k_points": {"sizes_of_spin_moments_μB": {"Mn": 4.27}, "net_spin_moment_μB_per_formula_unit": 4.0}, "list_of_orders": [{"order": "parallel spins", "energy_meV_per_magnetic_atom": 0}, {"order": "spins opposed in 1/4 of the Mn–Mn pairs at 7.71 Å", "energy_meV_per_magnetic_atom": 12.0}, {"order": "spins opposed in half of the Mn–Mn pairs at 7.71 Å", "energy_meV_per_magnetic_atom": 28}, {"order": "spins opposed in all of the Mn–Mn pairs at 7.71 Å", "energy_meV_per_magnetic_atom": 49}]}, "structure": {"cell": {"a": 8.491, "c": 9.684}, "sites": [["Rb", "4b", 0, 0.5, 0], ["Mn", "2a", 0, 0, 0.2043], ["I", "2a", 0, 0, 0.9245], ["I", "8c", 0.2253, 0.2253, 0.253]], "relaxed_in": "r²SCAN+U+rVV10 (U = 1.7 eV on Mn)", "starting_structure": "a calculated one from the Alexandria database"}, "ground_state": {"method": "r²SCAN+U+rVV10", "program": "dft", "energy_above_hull_meV_per_atom": 76}, "notes_on_the_results": {"notes": ["By their coarse meshes of k-points, the list's energies can be several meV off.", "This is the lowest state found from four collinear starts. The list's distances and energies, per Mn, are from rougher runs with fewer k-points, on the structure relaxed from parallel spins. With the two compared states relaxed and with the full k-points, the best other state of short period (spins opposed in half of the pairs at 7.71 Å) lies 26 meV per Mn higher. An order that turns over less often, as with two layers up and two down, or unevenly, as with one spin in four, lies closer to parallel spins, at +11.3 meV per Mn with the full k-points, but isn't counted as the best other state.", "The electrons with a U may settle in several states, and this is the lowest that a search found in this cell."]}}